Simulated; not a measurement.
{"step": "Al(CH3)3* → Al(CH3)2* + CH3*", "covered_by": "CH3CH(CH3)O*, 5 in the cell, or 3.6 a nm²", "face": "Al₃Ti(110)", "about": "Part of a network of reactions for the thermal atomic layer deposition of Al3Ti on itself. The slab was cut from the crystal at rev-vdW-DF2's lattice (a = 3.833, c = 8.610 Å), and is 8.1 Å thick, with its lowest 57% of atoms held and Al outermost. In rev-vdW-DF2 it had the lowest surface energy of 23 endings of 9 low-index faces that aren't polar, each in its smallest cell, at chemical potentials midway between those of the film's equilibria with its two neighbouring solids. In rev-vdW-DF2's tests of this slab with Cl, CO and an adatom, a finer k-mesh than the energies' moved an energy of adsorption by up to 0.03 eV (1.9%), a wider cell (where the site was the same) by 0.007 eV (0.5%), and more held layers by 0.07 eV (4.5%), where the percentages are of those energies' mean size.", "method": "Plane-wave PAW DFT in our DFT code. rev-vdW-DF2 made the structures and vibrations, from starts that learned potentials proposed, and r²SCAN+rVV10, optB88-vdW and RPBE are single points on those structures. optB88-vdW is close kin to rev-vdW-DF2, so their agreement shows little. RPBE has no dispersion, so it binds large fragments too weakly, to the slab and to each other. A star marks what is adsorbed. Energies are electronic, with no zero-point energy unless they say so. PET-MAD ran with D3 dispersion. The slab is Al66Ti18, with its lowest 48 atoms held, in a cell of 1.40 nm² by 27.5 Å, with a dipole correction. Its k-mesh is 2×2 shifted for structures and 3×3 shifted for energies, which are extrapolated from a Gaussian smearing of 0.2 eV. Each energy had a search for lower electronic states. rev-vdW-DF2's also tested for a magnet, and the other methods have spin only where it found one. In a bond or a structure the slab's atoms are marked (s) and the layer's (l), and z is from the slab's highest atom under the layer alone. Atoms count as bonded within 1.22 times the sum of their covalent radii plus 0.1 Å, and hollows of different stacking aren't told apart. Wavenumbers are with the slab held still, so by the reduced mass the stretch of a bond to one of its atoms is too low, by up to about half where that atom is much the lighter. The layer is held still too, so the stretch of a heavy atom's bond to one of its light atoms can be several times too low. The layer's copies are spectators, and whatever the equation names is added to them. Every structure has that same count, which stay whole on the slab but are arranged anew, and its energy is taken against the layer alone, as its own search arranged it, which needn't be the lowest way. What is added can squeeze the spectators into the rest of a small cell, which can cost more than on a wide face at this coverage. Only a metal atom that is added, bare or in a complex, may bond to spectators, and not if one of its ligands is their like. Any other bond to one counts as another species, and so as another step. Whether such a layer would form, or last at a process's temperature, isn't tested here. Each reactant and product is at its lowest found, in a cell of its own with the whole layer. But Al(CH3)3* was sought by landing the free molecule, so a lower form may lie behind a barrier. A path may pass through such a form, and the values still count from the given one.", "the_layer_alone_in_rev-vdW-DF2": {"copies_by_their_bonds": {"O to 2 Al": 5}}, "search": "The learned potential PET-MAD began 18 scans and 40 guesses with the bonds half made, tried tops in 64 further arrangements of the spectators, and refined the lowest. DFT tried 4 of its lowest paths, and a lower one may exist. Moves between sites, of the spectators too, are taken to be faster than the step.", "known_errors": ["Against 15 barriers of small molecules on Ru, Rh, Ir and NiAl, derived from measurements (three are those of functionals that match molecular beams, one of them RPBE), the mean absolute error was 0.41 eV (46% of the mean size) in rev-vdW-DF2, 0.50 (55%) in r²SCAN+rVV10, 0.35 (39%) in optB88-vdW and 0.16 (18%) in RPBE. On average rev-vdW-DF2 put the 7 from the gas 0.56 eV (77%) too low, the 5 splittings on the surface 0.29 eV (31%) too low and the 3 recombinations 0.28 eV (22%) too high. In rev-vdW-DF2, 29 differences between them of over 0.2 eV (0.87 on average) were 58% off, and 86% had the right sign. So rev-vdW-DF2 missed our pass mark (0.2 eV and 25%, with differences under 50% off and 85% right in sign). RPBE met it. Trends between faces are barely tested. No measured case had a halogen, a precursor or a large ligand, or was on Mo or a silicide.", "In all 26 whole reactions that were checked against tabulated enthalpies (of metal halides, carbonyls and RuO₄), all four methods put the way from the gaseous precursor to the film too far uphill, by a mean 1.6 to 1.9 eV a molecule (47% to 57% of the mean size). Their spread doesn't show this error, and how it's shared among the steps is unknown.", "That check is of clean faces. Among spectators only two values were checked, water's binding among O on Ru and CO's barrier to burning among O on Rh (with 0.44 of a layer, against the measured 0.5), and the mean absolute error was 0.18 eV (20% of the mean size) in rev-vdW-DF2, 0.33 (37%) in r²SCAN+rVV10, 0.18 (21%) in optB88-vdW and 0.27 (30%) in RPBE. These are too few for a pass.", "A lower arrangement may exist. A fragment that is no step's reactant has seldom had such a start.", "Of 161 random states and tops on covered faces, a search twice as long from another seed found one lower by over 0.1 eV for 29 (18%), by 1.12 eV at most, and only a higher one for 25. It found one for 1 of the 2 that had none.", "In 14 random cases with no spin in the narrower cells, VASP's r²SCAN+rVV10 gave the saddles' heights over their two ends within 0.008 eV of this program's on average (1.0% of their mean size), and 0.04 eV at worst."], "outcome": "The top is a saddle that was converged on DFT's forces, with a negative curvature along its mode. DFT relaxations from its two sides gave the structures before and after it. Those could stop at 0.05 eV/Å, so either may be a shelf and no true minimum.", "top_above_the_reactants_eV": {"covered": {"rev-vdW-DF2": 0.63, "r²SCAN+rVV10": 0.51, "optB88-vdW": 0.63, "RPBE": 1.83, "range": "1.32 eV, 147% of their mean size (0.12 eV without RPBE)"}}, "top_above_the_free_molecule_eV": {"covered": {"rev-vdW-DF2": 0.25, "r²SCAN+rVV10": 0.07, "optB88-vdW": 0.08, "RPBE": 2.15, "range": "2.08 eV, 326% of their mean size (0.18 eV without RPBE)", "signs": "agree"}}, "top_above_the_products_eV": {"covered": {"rev-vdW-DF2": 1.09, "r²SCAN+rVV10": 1.09, "optB88-vdW": 1.06, "RPBE": 1.16, "range": "0.10 eV, 9% of their mean size (0.03 eV without RPBE)"}}, "reaction_energy_eV": {"covered": {"rev-vdW-DF2": -0.46, "r²SCAN+rVV10": -0.58, "optB88-vdW": -0.43, "RPBE": 0.67, "range": "1.25 eV, 234% of their mean size (0.15 eV without RPBE)", "signs": "differ, but only by RPBE's"}, "clean": {"rev-vdW-DF2": -0.08, "r²SCAN+rVV10": 0.03, "optB88-vdW": -0.13, "RPBE": -0.25}}, "entrance": {"about": "A rough estimate of what it costs to get through the layer. PET-MAD pressed the molecule through the layer onto the slab and lifted it off in several ways, and DFT relaxed only the highest point of the lowest one or two, with the height of its centre held and springs that keep its bonds from stretching far, which can raise it. A point whose layer then moved by over 0.8 Å is passed over, so the easiest way in may be lower. It lay 2.5 Å from the slab. That is no saddle, it includes any rearranging of the layer, and the factor has no entropy. The layer moved by up to 0.4 Å in that relaxation, so a point further in may lie higher.", "above_the_free_molecule_eV": {"rev-vdW-DF2": 0.19, "r²SCAN+rVV10": 0.0, "optB88-vdW": 0.01, "RPBE": 2.33, "range": "2.33 eV, 368% of their mean size (0.19 eV without RPBE)", "signs": "too near zero to tell"}, "°C": [200, 300, 400], "log10_Boltzmann_factor": {"rev-vdW-DF2": [-2.0, -1.7, -1.4], "r²SCAN+rVV10": [0.0, 0.0, 0.0], "optB88-vdW": [-0.1, 0.0, 0.0], "RPBE": [-24.9, -20.5, -17.5], "range": [24.9, 20.5, 17.5], "range_without_RPBE": [2.0, 1.7, 1.4]}}, "rates": {"about": "By transition-state theory, at kT/h over the highest in free energy of the top and the two sides, with no tunnelling, diffusion or count of equivalent paths. Where two fragments meet, a constant is per site, and is to be multiplied by both coverages. The adsorbate's atoms vibrate harmonically on a rigid slab, with imaginary modes and those under 50 cm⁻¹ raised to that, which understates the entropy of what is loosely bound. They leave out the layer's own vibrations and the entropy of its arrangements.", "°C": [200, 300, 400], "forward": {"rev-vdW-DF2_zero_point_change_to_the_top_eV": 0.04, "rev-vdW-DF2_prefactor_over_the_top_at_300_°C_per_s": "4.8e+09", "log10_rate_constant_per_s": {"rev-vdW-DF2": [2.6, 3.8, 4.6], "r²SCAN+rVV10": [3.9, 4.9, 5.6], "optB88-vdW": [2.6, 3.8, 4.6], "RPBE": [-10.1, -6.7, -4.3], "range": [14.0, 11.6, 9.9], "range_without_RPBE": [1.3, 1.1, 1.0]}}, "backward": {"rev-vdW-DF2_zero_point_change_to_the_top_eV": 0.02, "rev-vdW-DF2_prefactor_over_the_top_at_300_°C_per_s": "2.2e+12", "log10_rate_constant_per_s": {"rev-vdW-DF2": [0.5, 2.6, 4.0], "r²SCAN+rVV10": [0.5, 2.6, 4.0], "optB88-vdW": [0.8, 2.8, 4.3], "RPBE": [-0.2, 2.0, 3.5], "range": [1.0, 0.8, 0.8], "range_without_RPBE": [0.3, 0.2, 0.3]}}, "from_the_gas": {"about": "Of an ideal gas that is trapped at every collision, and then either leaves or takes this step, on 15 sites a nm². It assumes a free way to where the path begins, which may be a ready hole in the layer, so the real chance may be orders of magnitude lower, as by the entrance's factor.", "collisions_per_site_and_s_at_10_Pa": [9500.0, 8600.0, 8000.0], "log10_chance_per_collision_if_the_way_in_is_free": {"rev-vdW-DF2": [-10.0, -9.4, -8.9], "r²SCAN+rVV10": [-8.1, -7.8, -7.5], "optB88-vdW": [-8.2, -7.9, -7.6], "RPBE": [-30.3, -26.1, -23.1], "range": [22.2, 18.3, 15.6], "range_without_RPBE": [1.9, 1.6, 1.4]}}}, "in_rev-vdW-DF2": {"apart": {"Al(CH3)3*": "it lies clear of the slab", "Al(CH3)2*": "Al to 2 Al and 1 Ti; Al to a spectator's O", "CH3*": "C to 1 Al"}, "along_the_path": {"before": {"eV_against_the_top_on_the_structures_mesh": -0.09, "parting_Al1–C6_Å": 2.0, "bonded": "Al to 2 Al"}, "top": {"eV_against_the_top_on_the_structures_mesh": 0.0, "parting_Al1–C6_Å": 2.1, "bonded": "Al to 2 Al; C to 1 Al"}, "after": {"eV_against_the_top_on_the_structures_mesh": -0.09, "parting_Al1–C6_Å": 3.03, "bonded": "Al to 4 Al and 1 Ti; C to 1 Al"}}, "at_the_top": {"bonds_to_the_slab_Å": {"Al1–Al(s)": [2.64, 2.82], "C6–Al(s)": [2.44]}, "own_bonds_Å": {"Al1–C2": 1.97, "Al1–C6": 2.1, "Al1–C10": 2.0}, "bader_charge_e": -0.41, "bader_charges_e": {"Al1": 1.91, "C2": -0.7, "C6": -0.8, "C10": -0.69}, "work_function_eV": {"the_layer_alone": 2.86, "with_it": 3.24}, "wavenumbers_cm-1": "37 95 107 113 127 152 163 191 209 234 250 297 458 543 562 578 614 656 681 711 725 1152 1153 1168 1368 1387 1392 1393 1404 1423 2861 2881 2906 2962 2978 3029 3037 3038 3069", "to_the_nearest_spectators_Å": ["H3–H(l) 1.93", "H8–H(l) 2.15", "H8–H(l) 2.23"], "structure_Å": "Al1 0.00 0.00 2.05; C2 -0.91 -1.52 2.90; H3 -0.33 -2.45 2.79; H4 -1.07 -1.33 3.98; H5 -1.89 -1.70 2.43; C6 -1.23 1.67 2.36; H7 -0.99 1.53 3.43; H8 -2.33 1.72 2.31; H9 -0.83 2.66 2.07; C10 1.64 0.70 2.96; H11 2.55 0.12 2.77; H12 1.42 0.62 4.04; H13 1.86 1.75 2.74; Al(s) 1.54 0.93 -0.12; Al(s) -1.27 1.06 0.00; H(l) -0.79 -4.31 2.94; H(l) -3.40 -0.01 3.00; H(l) -3.29 3.73 2.47"}}, "notes": ["On the clean face's lowest proposed path DFT found no saddle, as it only falls towards the products, so there is no top to compare.", "Al(CH3)3* is bound differently on the clean face (Al to 2 Al and 1 Ti; C to 1 Al (×2)), so the two faces' values are of unlike states.", "In RPBE the reactant lies above the free molecule at this structure, so barriers and rates from that state mean little there."], "doubts": ["Some of these results are doubtful; see the notes after them."], "notes_on_the_results": {"doubts": ["In rev-vdW-DF2 2 of 5 starts of Al(CH3)3* didn't stay as they were. The lowest of those became Al(CH3)2* + CH3*, 0.29 eV above the given state, which may be short-lived.", "In rev-vdW-DF2 3 of 5 starts of Al(CH3)3* on the clean face didn't stay as they were. The lowest of those became Al(CH3)* + 2 CH3*, 0.27 eV below the given state, which may be short-lived.", "In rev-vdW-DF2 3 of 4 starts of Al(CH3)2* didn't stay as they were. The lowest of those became Al(CH3)* + CH3*, 0.27 eV below the given state, which may be short-lived.", "In rev-vdW-DF2 4 of 6 starts of Al(CH3)2* on the clean face didn't stay as they were. The lowest of those became Al(CH3)* + CH3*, 0.07 eV below the given state, which may be short-lived.", "On a rigid slab the saddle has no imaginary mode, so its lowest one is left out of the rates."]}, "run_times": ["a search for a fragment's layers with the learned potential PET-MAD (216 atoms): 9,091 s on 16 vCPUs (AMD EPYC).", "anneals by molecular dynamics, and relaxations with a learned potential, and not DFT (139 atoms): 122 s on one shared H100.", "relaxations with a learned potential, and not DFT (139 atoms): 2 s on one shared H100.", "rev-vdW-DF2 relaxation of a slab in our DFT code, 5 runs (139 atoms): 170 to 352 s each on 16 vCPUs (AMD EPYC, Intel Xeon).", "rev-vdW-DF2 single point on a slab in our DFT code, with a search for lower electronic states, 3 runs (139 to 152 atoms): 31 to 672 s each on 16 vCPUs (AMD EPYC, Intel Xeon).", "a search for a fragment's poses with the learned potential PET-MAD (97 atoms): 842 s on 16 vCPUs (AMD EPYC).", "a search for a step's saddles with the learned potential PET-MAD, 2 runs (97 to 152 atoms): 776 to 2,675 s each on 16 vCPUs (AMD EPYC, Intel Xeon).", "a search for a fragment's poses among spectators with the learned potential PET-MAD (152 atoms): 1,537 s on 16 vCPUs (AMD EPYC).", "rev-vdW-DF2 search for a saddle and its ends in our DFT code, with the learned potential PET-MAD choosing the steps, 2 runs (152 atoms): 991 to 2,419 s each on 16 vCPUs (AMD EPYC, Intel Xeon).", "r²SCAN+rVV10 single point on a slab in our DFT code, with a search for lower electronic states, 2 runs (139 to 152 atoms): 195 to 434 s each on 16 vCPUs (AMD EPYC, Intel Xeon).", "optB88-vdW single point on a slab in our DFT code, with a search for lower electronic states, 2 runs (139 to 152 atoms): 83 to 109 s each on 16 vCPUs (AMD EPYC, Intel Xeon).", "RPBE single point on a slab in our DFT code, with a search for lower electronic states, 2 runs (139 to 152 atoms): 39 to 89 s each on 16 vCPUs (AMD EPYC, Intel Xeon).", "rev-vdW-DF2 relaxation of a held top in our DFT code, with the learned potential PET-MAD choosing the steps (152 atoms): 154 s on 16 vCPUs (Intel Xeon).", "rev-vdW-DF2 force constants of an adsorbate by finite differences in our DFT code, 3 runs (152 atoms): 1,068 to 1,456 s each on 16 vCPUs (Intel Xeon)."]}